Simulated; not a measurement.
{"formula": "MnSnO3", "space_group": "R-3c", "property": "refractive index and optical absorption", "method": {"name": "r²SCAN+U by independent particles, moved to HSE06's gap, without excitons, local fields, phonons or spin–orbit coupling", "program": "dft", "known_error": "We have no test on magnets, and in our tests on 54 other crystals with direct gaps over 1.2 eV, it missed the refractive index measured below the gap by 3% on average."}, "notes": ["In a magnet one shift for all transitions is crude, and those within an ion's own shell, which colour many such crystals, are missing.", "The onsets share the error of HSE06's gap. In our tests on eight chalcogenides of divalent manganese, HSE06 missed the measured gap by 0.3 eV on average, and was about 1 eV too narrow in the one oxide.", "The remaining notes are on the crystal's structure and ground state.", "In our tests on oxides of divalent Mn or Ni, the gap in r²SCAN with a U was mostly too narrow, by up to 1.8 eV.", "r²SCAN+U can choose the wrong magnetic order, or give one to a crystal that really has none."], "caution": "The crystal's structure or ground state is in some doubt; see the notes after the results.", "structure": {"cell": {"a": 5.443, "c": 13.819}, "sites": [["Mn", "6a", 0, 0, 0.25], ["Sn", "6b", 0, 0, 0], ["O", "18e", 0.3757, 0, 0.25]], "relaxed_in": "r²SCAN+U (U = 1.7 eV on Mn)", "starting_structure": "a calculated one from the Open Quantum Materials Database"}, "values": {"refractive_index_at_long_wavelengths": 2.0, "electronic_permittivity": 3.99, "refractive_index_at_589_nm": 2.05, "refractive_index_at_589_nm_by_polarisation": {"across c": 2.07, "along c": 2.02}, "birefringence_at_long_wavelengths": 0.044, "birefringence_at_589_nm": 0.055, "abbe_number": null, "onset_of_direct_absorption_at_1_per_μm_eV": 2.86, "onset_above_band_gap_eV": 0.35, "onset_of_direct_absorption_at_10_per_μm_eV": 4.79, "direct_absorption_at_589_nm_per_μm": 0, "efficiency_of_an_ideal_solar_cell_0.5_μm_thick_by_direct_absorption_percent": 5.4}, "ground_state": {"method": "r²SCAN+U", "program": "dft", "energy_above_hull_meV_per_atom": 51, "magnetic_order": "antiferromagnetic"}, "notes_on_the_results": {"notes": ["Every transition is moved up by 0.87 eV, which makes the least direct gap 2.51 eV, as in HSE06. That is also its band gap.", "The transition across r²SCAN+U's least direct gap is forbidden or nearly so: its Kane energy 2|p|²/m is under 0.01 eV. The first transition at that point whose mean Kane energy is 1 eV or more lies 0.31 eV higher.", "Direct absorption that is under 1 per μm, but can still matter in a thick piece, begins at the least direct gap of 2.51 eV.", "Some polarisation reaches 1 per μm at 2.84 eV, and at 3.72 eV all of them do, a spread of 0.89 eV. By axis, it is first reached at 2.84 eV across c and 3.72 eV along c.", "Up to 10 eV, the mean ε₂, smoothed by 0.1 eV, has a peak of 4.2 at 7.4 eV.", "The mean index rises by 0.0541 from 656 to 486 nm, for an Abbe number of 19.5, which doesn't count, since the crystal absorbs at or near those wavelengths.", "Sunlight (AM1.5G) offers 6.1 mA/cm² above the band gap of 2.51 eV, of which a film 500 nm thick on a mirror, with no reflection at its front, absorbs 2.7. With only the radiative loss of a perfect absorber with that gap, a film's efficiency would be 5.4%.", "The remaining notes are on the crystal's structure and ground state.", "Another structure of this formula, a measured one (COD 1004021) in space group R-3, lies 49 meV per atom below the crystal."]}, "run_times": {"this_property": ["HSE06 single point with band energies (20 atoms, 32 k-points, bands at 1 k-point, spin-polarised): 54 s on 16 vCPUs (Intel Xeon).", "r²SCAN+U single point with independent-particle optics (20 atoms, 200 k-points, 169 bands, k·p interpolation between the k-points, spin-polarised): 38 s on 16 vCPUs (AMD EPYC).", "r²SCAN+U single point with independent-particle optics (20 atoms, 200 k-points, 1 k-point for the optics, 48 empty bands, spin-polarised): 15 s on 16 vCPUs (AMD EPYC).", "Together these used 29 vCPU-minutes."]}}